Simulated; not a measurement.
{"formula": "LiBeP", "space_group": "P4/nmm", "property": "self-trapping of a carrier as a small polaron", "of": {"carrier": "hole"}, "method": {"name": "r²SCAN supercell at one k-point, searched from several distortions in PBEsol, with the carrier's self-interaction avoided by taking its energy from an orbital of the distorted, neutral cell and its forces from a run with a twentieth of it", "program": "VASP 6.6.1, with our DFT code for the permittivities", "known_error": "In 34 cases in oxides and halides, of which only three were free holes, it agreed with measurement on whether a carrier traps itself."}, "notes": ["A starting distortion around a single atom was calculated for P, and for no other element.", "The remaining notes are on the crystal's structure and ground state.", "The gap in r²SCAN is typically 20 to 30% too narrow, by our tests."], "structure": {"origin_choice": 2, "cell": {"a": 3.608, "c": 6.003}, "sites": [["Li", "2c", 0.25, 0.25, 0.3535], ["Be", "2a", 0.75, 0.25, 0], ["P", "2c", 0.25, 0.25, 0.783]], "relaxed_in": "r²SCAN", "starting_structure": "a measured one from the Crystallography Open Database"}, "values": {"trapping_energy_eV": 0.0}, "ground_state": {"method": "r²SCAN", "program": "our DFT code", "energy_above_hull_meV_per_atom": 0, "magnetic_order": "none"}, "notes_on_the_results": {"notes": ["The supercell has 60 atoms, and its images lie 10.1 Å apart. In that cell, at one mean-value k-point, away from Γ, VASP relaxed one starting distortion with PBEsol, in which it never bound the hole, and then that one with r²SCAN. In r²SCAN, at that k-point, the undistorted cell's highest filled orbital is 88% on P and 8% on Be, counting only what lies within spheres about the atoms.", "No self-trapped hole was found. From the likeliest starting structure it spread too far to count as localised in both functionals, even when the forces that it exerts on the atoms were artificially increased. So the trapping energy is given as 0. A large polaron, wider than the cell, isn't ruled out."]}, "run_times": {"this_property": ["Our DFT code, r²SCAN single point (6 atoms, 128 k-points): 7 s on 4 vCPUs (Intel Xeon Platinum 8259CL).", "Our DFT code, r²SCAN DFPT Γ-point phonons, permittivity and Born charges with their ground state (6 atoms, 192 k-points, 600-point k-mesh for the density and further k-points of its own for the field's response): 35 s on 4 vCPUs (AMD EPYC)."]}}